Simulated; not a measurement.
{"formula": "RbThTe2Cl", "space_group": "P2_1/m", "property": "orbital make-up of the electronic states", "method": {"name": "r²SCAN+rVV10, with Löwdin's projections of the states", "program": "our DFT code", "known_error": "In our tests on 61 crystals, our DFT code and VASP agreed within 0.05 eV on a centre and 1 point on a share nine times in ten, but another choice of orbitals often changes a share by 10 to 60% of itself, and typically moves a centre by 0.1 eV, or by 0.3 for an early metal's d and 0.7 for a metal's p."}, "notes": ["Our DFT code projects the states on free atoms' orbitals, made orthogonal by Löwdin's method, and our own script averages over energy, so counts and shares are approximate.", "A shell's centre is the mean energy of the middle 80% of its filled states, over all its element's atoms, and its marks are the means around their 10% and 90% points. Its count includes its share of the bonds, so a formally empty shell has one too.", "Energies are from the valence-band top, and states are counted down to −12 eV, or −17 for Rb 4p, Th 6d, Te 5s, Te 5p and Cl 3p. A shell may have gaps between its marks, so its centre is a mean and needn't be a level. Weight in a distant band can pull a mark far out, and the centre too.", "The shares of the highest filled and the lowest empty state are means over any states that are degenerate with them. Those within 0.3 eV can differ, since a flatter band nearby can outweigh that state.", "In reality the 5f states of Th are much changed by spin–orbit coupling and by correlation, which are left out, so their figures are only a rough guide.", "The rest of the states lies in shells that aren't named, such as most elements' outer s, or in no orbital, as between the atoms. Most metals' empty p shells aren't projected on, so their neighbours' counts and shares take in part of that weight.", "The d shell of Th is wide enough to take in part of the neighbours' states, so its weight in the filled states can be too high.", "The f shell of Th is empty in the free atom, so its count is mixed in from other states, and its weight in the filled states depends much on the projection.", "r²SCAN puts the empty f levels of Th too low, so their share of the lowest empty states can be too high.", "These states are calculated without spin–orbit coupling, which would split Rb 4p, Te 5p, Th 5f and Th 6d.", "The remaining notes are on the crystal's structure and ground state.", "The gap in r²SCAN+rVV10 is typically 20 to 30% too narrow, by our tests."], "values": {"filled_shells": {"Rb 4p": {"electrons_per_atom": 6.0, "centre_eV": -10.43, "lower_mark_eV": -10.6, "upper_mark_eV": -10.2}, "Th 6d": {"electrons_per_atom": 2.3, "centre_eV": null, "lower_mark_eV": null, "upper_mark_eV": -0.7}, "Th 5f": {"electrons_per_atom": 0.6, "centre_eV": -0.97, "lower_mark_eV": -3.7, "upper_mark_eV": -0.2}, "Te 5s": {"electrons_per_atom": 1.7, "centre_eV": -9.53, "lower_mark_eV": -10.1, "upper_mark_eV": -8.8}, "Te 5p": {"electrons_per_atom": 4.6, "centre_eV": -1.11, "lower_mark_eV": -2.3, "upper_mark_eV": -0.3}, "Cl 3p": {"electrons_per_atom": 5.4, "centre_eV": -3.23, "lower_mark_eV": -3.8, "upper_mark_eV": -2.5}}, "shares_within_0.3_eV_of_the_valence_band_top_percent": {"Te 5p": 82, "Th 5f": 10, "Th 6d": 3, "Cl 3p": 1, "the rest": 3}, "shares_within_0.3_eV_of_the_conduction_band_bottom_percent": {"Th 6d": 64, "Th 5f": 13, "Te 5p": 11, "Te 5s": 1, "the rest": 11}, "shares_of_the_highest_filled_state_percent": {"Te 5p": 81, "Th 5f": 11, "Th 6d": 3, "Cl 3p": 3, "the rest": 2}, "shares_of_the_lowest_empty_state_percent": {"Th 6d": 69, "Te 5p": 9, "Th 5f": 6, "Te 5s": 1, "the rest": 14}}, "structure": {"cell": {"a": 9.281, "b": 4.558, "c": 9.836, "beta": 105.24}, "sites": [["Rb", "2e", 0.223, 0.25, 0.3095], ["Th", "2e", 0.3305, 0.25, 0.8179], ["Te", "2e", 0.6401, 0.25, 0.3832], ["Te", "2e", 0.682, 0.25, 0.9585], ["Cl", "2e", 0.0328, 0.25, 0.7393]], "relaxed_in": "r²SCAN+rVV10", "starting_structure": "a calculated one from the Alexandria database"}, "ground_state": {"method": "r²SCAN+rVV10", "program": "our DFT code", "energy_above_hull_meV_per_atom": 29, "magnetic_order": "none"}, "notes_on_the_results": {"notes": ["Part of Th 6d lies far down, among the s bands, which pull its lower mark down to −9.4 eV, and can pull its centre too, which comes out at −2.66 eV, so neither is given as a value.", "The highest energy at which Rb 4p holds most of the states is −10.34 eV, and the next band begins 0.25 eV above that."]}, "run_times": {"this_property": ["Our DFT code, r²SCAN+rVV10 single point with density of states (10 atoms, 54 k-points, 504-point k-mesh for the density of states): 36 s on 16 vCPUs (Intel Xeon)."]}}